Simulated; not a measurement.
{"title": "A matched pair for the selective deposition of HfO₂: Hf(NMe₂)₄, with hexyne as the inhibitor, on Ru(0001) and on HfO₂", "precursor": "Hf(NMe₂)₄ [tetrakis(dimethylamido)hafnium]", "inhibitor": "hexyne [3-hexyne]", "co-reactant": "H₂O [water]", "series": ["Selective deposition: Hf(NMe₂)₄ [tetrakis(dimethylamido)hafnium], after hexyne [3-hexyne], on two surfaces. The first is each member in turn, and the second is amorphous HfO₂ with 6.7 OH per nm²", "Selective deposition: each precursor, after hexyne [3-hexyne], on two surfaces. The first is bare Ru(0001), and the second is amorphous HfO₂ with 6.7 OH per nm²", "Selective deposition: Hf(NMe₂)₄ [tetrakis(dimethylamido)hafnium], after each inhibitor, on two surfaces. The first is bare Ru(0001), and the second is amorphous HfO₂ with 6.7 OH per nm²"], "method": "Plane-wave PAW DFT, on periodic slabs. Learned potentials quenched any glass and proposed the poses and paths, and r²SCAN+rVV10 refined the lowest, so it gives the structures, bond lengths and charges. The other functionals' energies are single points on those structures, with hybrids only where the slab has a gap. A lower pose or path may exist, and only a few sorts of first reaction were searched. On a layer those were up to three sorts at what is left of the surface, and one attack on the inhibitor.", "known_errors": "Such calculations failed our test of whether they predict a measured selectivity. A kinetic rule, which we fixed beforehand, turned their energies into a call of growth on one surface, on the other, or with no selectivity. It was right for 22 of 50 published cases (44%), where always saying “no selectivity” is right for 25. Of the 25 selective cases it got 6 and had 3 backwards, and it called 9 of the other 25 selective. Where all the functionals agreed it was right for 19 of 38. On 24 further cases it got 11, as does that same guess. This tests the slabs, the energies and that rule together, and says nothing of any one energy's accuracy. The simpler comparisons of rates that are given here weren't tested themselves, and neither they nor the methods' agreement should be read as a forecast of whether or where a film grows. Each surface is one small, ideal patch, which is taken to stay as it is. A rate is that of the most reactive site that was found, however scarce, so a face with few such sites can seem as reactive as one with many. Steps, grain boundaries, dirt, later reactions, the precursor's decomposition in the gas and the growth of nuclei are left out, so a ratio of first steps' rates isn't a film's selectivity. This method's transition states missed our check against measurements: r²SCAN+rVV10 put 18 of 19, mostly of small molecules on silicon and metals, lower against the gas than experiments do, and was off by 0.38 eV on average (76% of their mean size, or 3.7 decades in a rate at 250 °C), and rev-vdW-DF2 by 0.30 eV (59%). A second check judged r²SCAN+rVV10's mean errors by pass marks that we fixed beforehand. Its measurements are mostly of small molecules, and its desorptions mostly of weakly bound ones, near 200 K. The 55 free-energy barriers to desorption from metals were 22% off, mostly too high, which passes, but is no better than guessing one value for all (rev-vdW-DF2 was 30% off, mostly too low, and misses). Without Au and Ag r²SCAN+rVV10's error is 32%, which would miss. The 31 on bare oxides and graphite were 18% off, which passes (rev-vdW-DF2 was 29% off, and misses). The 20 prefactors of desorption were 1.5 decades off, mostly too high, which only just passes, but is no better than guessing one value for all. The 16 free-energy barriers to a first reaction on metals were 26% off, mostly too low, which misses (rev-vdW-DF2 was 26% off, mostly too low, and misses). The 14 free-energy barriers to a layer's decomposition on metals were 51% off, mostly too high, which misses, and is no better than guessing one value for all (rev-vdW-DF2 was 50% off, and misses). The worst was four times too high, in a perfect layer that left its fragments no free site, and 3 more layers gave no value. The 10 chances that a precursor reacts at a collision were 4.2 decades off, too high in 8, which misses, and is no better than guessing one value for all (rev-vdW-DF2 was 4.0 decades off, too high in 8, and misses). About half of those references are our estimates from the dose that saturates a face, whereas the calculation is for its best site. The 12 chances that H₂ or CH₄ reacts at a collision with a metal were 1.6 decades off, too high in 12, which passes (rev-vdW-DF2 was 1.0 decades off, too high in 10, and passes). The 43 full layers' densities were 27% off, which misses. On metals the outcome was right for 42 of 43 molecules that react on heating, and 18 of 27 that leave whole, which misses. Another 5 of its slowest cases hadn't ended. No rate was checked for a precursor of Mo, Ru or Hf, on a native oxide, or for any precursor on a layer.", "definitions": "Energies are electronic ones, in eV, with no zero-point term. A binding energy, a top and a reaction energy count from the surface and the molecule apart, and are negative where they lie lower. A reaction's top is its highest saddle, or what stands in for one, and its products may lie higher still. Its barrier is that top above the whole molecule's bound state, as it's given. No barrier was searched between that state and the gas or a path's start, so the desorption barrier is taken as the binding's size. A reaction's values are those of the site where its path was followed, and its product may lie lower at another. A table of the fastest reaction's rates takes each method's own fastest at each temperature. But on a layer each reaction's way in from the gas was followed too, and gives the top where it's the harder step. A layer's loss counts from the intact layer, with any co-reactant apart. It's that of one of the better-held molecules, so a weaker one may go sooner, and the last ones later. A method that has no value for it is given r²SCAN+rVV10's in the fates. Those and the uptakes are a freshly dosed layer's, before any co-reactant. A star marks what is bound to the surface, and ·H a molecule or ligand that has taken up a hydrogen.", "rates": {"about": "Rates are by transition-state theory, from each named method's energies on r²SCAN+rVV10's structures, with a value for each temperature. The spread is the range of the methods' logarithms. rev-vdW-DF2 and optB88-vdW are close kin, so their agreement shows little. Gases are ideal, with their translation, rigid rotation, symmetry number and spin. Calculated vibrations are r²SCAN+rVV10's harmonic ones, of the whole molecule and of the surface's light atoms that it engages. A small imaginary one counts as real, and any under 50 cm⁻¹ is raised to that. Estimated vibrations come from a rule of ours, which turns a gas's rigid motions into soft vibrations and is fitted to calculated ones, so their prefactors are only typical ones. On 919 calculated states, most of them outside that fit, it misses the free energy's thermal part by 12% on average (about 13-fold in a rate at 280 °C), and by far more with bulky ligands, so it's shifted to match a like calculated state where there is one. For a bulky precursor that is bonded or reacting on an insulator's layer, that shift instead comes from fits of ours to how tightly its structure is held, made on about 4,000 calculated states. With each face left out in turn, they miss those states' thermal part by 5% on average (about threefold in a rate at 250 °C). They're less sure in the most crowded states, and at a top that is no saddle. On a conductor's layer the same fits are used, and are less sure, since they were made on insulators. They're corrected there by half of their mean miss on the clean face, for that precursor or else for others. Every site is taken to cover 0.2 nm², to match the calculated one, to ignore its neighbours and to trap each molecule that strikes it while it's empty. Desorption follows from that by detailed balance. “At once” marks a constant over kT/h, about 10¹³ s⁻¹, where this theory fails and no spread is given. A reaction's rate is how fast an unreacted site is converted for good, if that were its only reaction. A product can fall back until its by-product leaves, or until a further step uses it up, which is assumed to take a second. Only the time that a site spends unreacted is counted, so a rate can exceed that step's. A layer's group that leaves as a molecule counts as lost only once it's in the gas. An H atom that splits off an arriving molecule on a metal is assumed not to return. The rate includes the wait for a molecule, so it can't exceed the collisions, and methods that all reach that limit may still differ on the barrier. Tunnelling, other conformers and a weakly bound molecule's free gliding are left out, so the spread isn't the whole error. These are single steps on an ideal face, and not rates of growth.", "celsius": [150, 250, 350], "pressures_Pa": {"precursor": 10, "inhibitor": 100, "co-reactant": 100}}, "surfaces": {"Ru(0001)": {"is": "bare Ru(0001)", "work_function_eV": {"r²SCAN+rVV10": 5.15}}, "HfO₂": {"is": "amorphous HfO₂ with 6.7 OH per nm²", "note": "This is one patch of 1.2 nm² of one glass, whose sites differ from each other and from other patches'.", "slab's_band_edges_from_the_vacuum_eV": {"r²SCAN+rVV10": {"highest_filled": -5.69, "lowest_empty": -1.4}, "HSE06-D3(BJ)": {"highest_filled": -6.39, "lowest_empty": -1.07}}}}, "precursor_on_the_clean_surfaces": {"Ru(0001)": {"cell": "1.01 nm², 64 atoms before the gas, 3×3 k-points and 510 eV", "doubts": ["Some of these results are doubtful; see the notes after them."], "whole_molecule": {"held_by": "3 bonds between its Hf and the face's Ru and 3 bonds between its N and the face's Ru", "shortest_distances_Å": {"its Hf to the face's Ru": 2.85, "its N to the face's Ru": 2.22}, "its_most_stretched_bond": "Hf–N, by 5%", "bader_charge_of_the_bound_molecule_e": 0.01, "binding_energy_eV": {"r²SCAN+rVV10": -4.0, "rev-vdW-DF2": -3.24, "optB88-vdW": -3.21, "spread": "0.79 eV (20%)"}, "vibrations": "calculated", "desorption": {"log10_rate_constant_per_second": {"r²SCAN+rVV10": [-23.9, -14.8, -8.6], "rev-vdW-DF2": [-14.8, -7.4, -2.5], "optB88-vdW": [-14.5, -7.2, -2.3], "spread": [9.4, 7.6, 6.3]}}}, "fastest_reaction_by_r²SCAN+rVV10_at_250_C": {"equation": "Hf(NMe₂)₄ → C₈H₂₃HfN₄* + H*, by C–H scission", "doubts": ["Some of these results are doubtful; see the notes after them."], "sort": "scission of one of its C–H bonds", "lengths_at_its_top_Å": {"C–H, parting": 1.52}, "bader_charge_of_the_gas's_atoms_at_its_end_e": -0.48, "barrier_eV": {"r²SCAN+rVV10": 0.43, "rev-vdW-DF2": 0.4, "optB88-vdW": 0.49, "spread": "0.09 eV (21%)"}, "reaction_energy_eV": {"r²SCAN+rVV10": -4.51, "rev-vdW-DF2": -3.7, "optB88-vdW": -3.55, "spread": "0.96 eV (21%)"}, "vibrations": "calculated", "notes_on_the_results": {"doubts": ["On its path the molecule comes near its periodic image, so the values include that contact."]}}, "log10_rate_of_the_fastest_reaction_per_site_per_second": {"r²SCAN+rVV10": [4.1, 4.1, 4.0], "rev-vdW-DF2": [4.1, 4.1, 4.0], "optB88-vdW": [4.1, 4.1, 4.0], "spread": [0.0, 0.0, 0.0]}, "other_reactions": [{"equation": "Hf(NMe₂)₄ → Hf(NMe₂)₃* + NMe₂*", "doubts": ["Some of these results are doubtful; see the notes after them."], "r²SCAN+rVV10": {"reaction_energy_eV": -3.94}, "notes_on_the_results": {"doubts": ["At 250 °C its product mostly falls back.", "On its path the molecule comes near its periodic image, so the values include that contact."]}}], "notes_on_the_results": {"doubts": ["The bound molecule comes within 2.8 Å of its periodic image, so its energy includes that contact."]}}, "HfO₂": {"cell": "1.19 nm², 105 atoms before the gas, 1×1 k-points and 540 eV", "doubts": ["Some of these results are doubtful; see the notes after them."], "whole_molecule": {"held_by": "1 bond between its Hf and the face's O, 1 bond between its N and the face's Hf and 1 hydrogen bond between its N and the face's H", "shortest_distances_Å": {"its Hf to the face's O": 2.13, "its N to the face's Hf": 2.33, "its N to the face's H": 1.88}, "its_most_stretched_bond": "Hf–N, by 11%", "bader_charge_of_the_bound_molecule_e": 0.07, "binding_energy_eV": {"r²SCAN+rVV10": -2.19, "rev-vdW-DF2": -1.83, "optB88-vdW": -2.14, "HSE06-D3(BJ)": -2.18, "ωB97M-V": -2.24, "spread": "0.41 eV (19%)"}, "vibrations": "calculated", "desorption": {"log10_rate_constant_per_second": {"r²SCAN+rVV10": [-2.5, 2.2, 5.5], "rev-vdW-DF2": [1.7, 5.7, 8.3], "optB88-vdW": [-1.9, 2.7, 5.9], "HSE06-D3(BJ)": [-2.4, 2.3, 5.5], "ωB97M-V": [-3.2, 1.7, 5.0], "spread": [4.9, 4.0, 3.3]}}}, "fastest_reaction_by_r²SCAN+rVV10_at_250_C": {"equation": "O–H* + Hf(NMe₂)₄ → O–Hf(NMe₂)₃* + HNMe₂", "doubts": ["Some of these results are doubtful; see the notes after them."], "sort": "exchange of its NMe₂ with the face's O–H", "lengths_at_its_top_Å": {"O–H, parting": 1.1, "H–N, forming": 1.5, "Hf–O, forming": 2.56}, "barrier_eV": {"r²SCAN+rVV10": 0.13, "rev-vdW-DF2": 0.16, "optB88-vdW": 0.12, "HSE06-D3(BJ)": 0.13, "ωB97M-V": 0.11, "spread": "0.05 eV (38%)"}, "desorption_barrier_of_the_by_product_eV": {"r²SCAN+rVV10": 1.08, "rev-vdW-DF2": 0.94, "optB88-vdW": 1.08, "HSE06-D3(BJ)": 0.92, "ωB97M-V": 1.17, "spread": "0.25 eV (23%)"}, "vibrations": "calculated and estimated", "notes_on_the_results": {"doubts": ["Another proposed path, which might be lower, came to nothing in DFT."]}}, "log10_rate_of_the_fastest_reaction_per_site_per_second": {"r²SCAN+rVV10": [4.1, 4.1, 4.0], "rev-vdW-DF2": [4.1, 4.1, 3.9], "optB88-vdW": [4.1, 4.1, 4.0], "HSE06-D3(BJ)": [4.1, 4.1, 4.0], "ωB97M-V": [4.1, 4.1, 4.0], "spread": [0.0, 0.0, 0.1]}, "other_reactions": [{"equation": "Hf(NMe₂)₄ → HfC₈H₂₄N₄(H)*, with what it took from the face in brackets", "no_result": "DFT followed it, but its top, its product or its rate was unsound, so its values are left out. As calculated it wasn't clearly faster than those that are given, though it might be."}, {"equation": "Hf(NMe₂)₄ → Hf(NMe₂)₃* + NMe₂*", "no_result": "DFT followed it, but its top, its product or its rate was unsound, so its values are left out. As calculated it wasn't clearly faster than those that are given, though it might be."}], "notes_on_the_results": {"doubts": ["The face has rearranged under the bound molecule, in that 1 of its Hf–O bonds parted. The binding includes that, and no barrier to it was searched for."]}}}, "inhibitor_on_the_clean_surfaces": {"Ru(0001)": {"cell": "1.01 nm², 64 atoms before the gas, 3×3 k-points and 510 eV", "whole_molecule": {"held_by": "6 bonds between its C and the face's Ru", "shortest_distances_Å": {"its C to the face's Ru": 2.1}, "its_most_stretched_bond": "C–C, by 18%", "bader_charge_of_the_bound_molecule_e": -0.62, "binding_energy_eV": {"r²SCAN+rVV10": -3.57, "rev-vdW-DF2": -3.21, "optB88-vdW": -3.04, "spread": "0.53 eV (15%)"}, "vibrations": "calculated", "desorption": {"log10_prefactor_per_second_at_250_C": 18.8, "log10_rate_constant_per_second": {"r²SCAN+rVV10": [-23.7, -15.5, -10.0], "rev-vdW-DF2": [-19.3, -12.0, -7.1], "optB88-vdW": [-17.3, -10.4, -5.7], "spread": [6.4, 5.1, 4.3]}}}, "fastest_reaction_by_r²SCAN+rVV10_at_250_C": {"equation": "hexyne → C₆H₉* + H*, by C–H scission", "doubts": ["Some of these results are doubtful; see the notes after them."], "sort": "scission of one of its C–H bonds", "lengths_at_its_top_Å": {"C–H, parting": 1.59}, "bader_charge_of_the_gas's_atoms_at_its_end_e": -0.98, "barrier_eV": {"r²SCAN+rVV10": 0.36, "rev-vdW-DF2": 0.35, "optB88-vdW": 0.42, "spread": "0.07 eV (19%)"}, "top_eV": {"r²SCAN+rVV10": -3.21, "rev-vdW-DF2": -2.86, "optB88-vdW": -2.62, "spread": "0.59 eV (18%)"}, "reaction_energy_eV": {"r²SCAN+rVV10": -3.83, "rev-vdW-DF2": -3.44, "optB88-vdW": -3.21, "spread": "0.62 eV (16%)"}, "vibrations": "calculated", "log10_prefactor_per_second_at_250_C": 13.2, "notes_on_the_results": {"doubts": ["By r²SCAN+rVV10 at 250 °C its H could return within a second, so its rate holds only if that H is carried off.", "Its reaction energy is that of a lower form of the product, to which no way was calculated."]}}, "log10_rate_of_the_fastest_reaction_per_site_per_second": {"r²SCAN+rVV10": [5.5, 5.4, 5.4], "rev-vdW-DF2": [5.5, 5.4, 5.4], "optB88-vdW": [5.5, 5.4, 5.4], "spread": [0.0, 0.0, 0.0]}}, "HfO₂": {"cell": "1.19 nm², 105 atoms before the gas, 1×1 k-points and 540 eV", "whole_molecule": {"held_by": "no bond or hydrogen bond, going by distances", "shortest_distances_Å": {"its C to the face's Hf": 2.91}, "bader_charge_of_the_bound_molecule_e": 0.02, "binding_energy_eV": {"r²SCAN+rVV10": -0.95, "rev-vdW-DF2": -0.77, "optB88-vdW": -1.01, "HSE06-D3(BJ)": -1.05, "ωB97M-V": -1.04, "spread": "0.28 eV (29%)"}, "vibrations": "calculated", "desorption": {"log10_prefactor_per_second_at_250_C": 17.0, "log10_rate_constant_per_second": {"r²SCAN+rVV10": [6.9, 8.8, 10.1], "rev-vdW-DF2": [9.0, 10.6, 11.6], "optB88-vdW": [6.2, 8.3, 9.6], "HSE06-D3(BJ)": [5.7, 7.9, 9.3], "ωB97M-V": [5.9, 8.0, 9.4], "spread": [3.3, 2.7, 2.3]}}}, "fastest_reaction_by_r²SCAN+rVV10_at_250_C": {"equation": "O–H* + hexyne → O–(hexyne·H)*", "doubts": ["Some of these results are doubtful; see the notes after them."], "sort": "addition of the face's O–H across its C≡C bond", "lengths_at_its_top_Å": {"O–H, parting": 0.99, "O–H, forming": 1.73, "O–C, forming": 2.08}, "bader_charge_of_the_gas's_atoms_at_its_end_e": 0.55, "barrier_eV": {"r²SCAN+rVV10": 1.72, "rev-vdW-DF2": 1.65, "optB88-vdW": 1.7, "HSE06-D3(BJ)": 1.89, "ωB97M-V": 1.97, "spread": "0.32 eV (19%)"}, "top_eV": {"r²SCAN+rVV10": 0.77, "rev-vdW-DF2": 0.88, "optB88-vdW": 0.69, "HSE06-D3(BJ)": 0.84, "ωB97M-V": 0.93, "spread": "0.24 eV (31%)"}, "reaction_energy_eV": {"r²SCAN+rVV10": -1.93, "rev-vdW-DF2": -1.78, "optB88-vdW": -1.92, "HSE06-D3(BJ)": -2.05, "ωB97M-V": -1.83, "spread": "0.27 eV (14%)"}, "vibrations": "calculated", "log10_prefactor_per_second_at_250_C": 10.8, "notes_on_the_results": {"doubts": ["Its top is that of an earlier step, on the one way that DFT traced back from its path's start, and another way might be lower."]}}, "log10_rate_of_the_fastest_reaction_per_site_per_second": {"r²SCAN+rVV10": [-10.8, -8.9, -7.6], "rev-vdW-DF2": [-12.0, -9.9, -8.5], "optB88-vdW": [-9.8, -8.1, -6.9], "HSE06-D3(BJ)": [-11.8, -9.6, -8.2], "ωB97M-V": [-12.8, -10.4, -8.9], "spread": [3.0, 2.3, 2.0]}}}, "inhibitor_layers": {"Ru(0001)": {"form": "a layer of C₆H₉ from hexyne, held by C–Ru bonds (hexyne → C₆H₉* + ½ H₂)", "molecules_in_the_cell": 5, "molecules_per_nm2": 3.2, "height_Å": 4.8, "bonds_to_the_face": {"C–Ru": {"for_each_molecule": 6.4, "mean_Å": 2.18}}, "share_of_the_face_hidden_from_above": 0.94, "widest_opening_from_above_Å": 0.9, "widest_opening_with_one_missing_Å": 1.8, "energy_of_adding_the_first_eV": {"r²SCAN+rVV10": -3.16, "rev-vdW-DF2": -2.88, "optB88-vdW": -2.71, "spread": "0.45 eV (14%)"}, "loss_by_H₂O": {"equation": "C₆H₉* + H₂O → hexyne + OH*", "doubts": ["Some of these results are doubtful; see the notes after them."], "top_eV": {"rev-vdW-DF2": 0.64, "optB88-vdW": 0.65}, "note": "In r²SCAN+rVV10 its top is crossed far faster than this, and the rate is set by the escape of what leaves.", "reaction_energy_with_the_by_product_adsorbed_eV": {"rev-vdW-DF2": -0.41, "optB88-vdW": -0.51}, "reaction_energy_with_the_by_product_in_the_gas_eV": {"r²SCAN+rVV10": 2.18, "rev-vdW-DF2": 2.01, "optB88-vdW": 1.82, "spread": "0.36 eV (17%)"}, "the_same_with_the_product_settled_to_a_lower_form_which_the_rates_do_not_use_eV": {"r²SCAN+rVV10": 1.91, "rev-vdW-DF2": 1.73, "optB88-vdW": 1.55, "spread": "0.36 eV (19%)"}, "vibrations": "calculated", "notes_on_the_results": {"doubts": ["A stretch of its way has no located saddle, and a higher one may lie there.", "The layer is crowded, in that its weakest molecule gains 1.7 eV less than a lone one in r²SCAN+rVV10. Any one molecule's loss can relieve that, so a fast loss may only thin the layer."]}}}, "HfO₂": {"no_layer": "No layer was built, since by r²SCAN+rVV10 the whole molecule leaves within a second even at 100 °C, and no reaction that was found would leave a lasting product within an hour at 1 kPa and up to 400 °C."}}, "precursor_on_a_full_layer": {"Ru(0001)": {"cell": "1.57 nm², with 175 atoms in the slab and its layer, 2×2 k-points and a cutoff of 510 eV", "not_searched": ["No attack on the inhibitor was searched, since none of the usual sorts suits it and this precursor."], "whole_molecule": {"held_by": "no bond or hydrogen bond, going by distances", "shortest_distances_Å": {"its Hf to an inhibitor's H": 3.08}, "height_of_its_Hf_above_the_undisturbed_layer's_highest_heavy_atom_Å": 2.9, "bader_charge_of_the_bound_molecule_e": 0.03, "binding_energy_eV": {"r²SCAN+rVV10": -0.88, "rev-vdW-DF2": -0.74, "optB88-vdW": -1.07, "spread": "0.33 eV (38%)"}, "vibrations": "estimated", "desorption": {"log10_prefactor_per_second_at_250_C": 19.1, "log10_rate_constant_per_second": {"r²SCAN+rVV10": [9.9, 11.7, 12.9], "rev-vdW-DF2": [11.5, 13.0, "at once"], "optB88-vdW": [7.7, 9.9, 11.4], "spread": [3.8, 3.1, null]}}}, "fastest_reaction_by_r²SCAN+rVV10_at_250_C": {"equation": "Hf(NMe₂)₄ → C₈H₂₃HfN₄* + H*, by C–H scission", "doubts": ["Some of these results are doubtful; see the notes after them."], "sort": "scission of one of its C–H bonds", "lengths_at_its_top_Å": {"C–H, parting": 1.73}, "barrier_eV": {"r²SCAN+rVV10": 1.91, "rev-vdW-DF2": 2.0, "optB88-vdW": 2.04, "spread": "0.13 eV (7%)"}, "top_eV": {"r²SCAN+rVV10": 1.03, "rev-vdW-DF2": 1.26, "optB88-vdW": 0.97, "spread": "0.29 eV (28%)"}, "reaction_energy_eV": {"r²SCAN+rVV10": 0.39, "rev-vdW-DF2": 0.53, "optB88-vdW": 0.26, "spread": "0.27 eV (69%)"}, "vibrations": "estimated", "log10_prefactor_per_second_at_250_C": 10.9, "notes_on_the_results": {"doubts": ["By r²SCAN+rVV10 at 250 °C its H could return within a second, so its rate holds only if that H is carried off.", "Its product has a HfC₈H₂₃N₄ with no bond to the face or the layer. Whether that would stay wasn't calculated."]}}, "log10_rate_of_the_fastest_reaction_per_site_per_second": {"r²SCAN+rVV10": [-15.2, -13.2, -11.7], "rev-vdW-DF2": [-18.0, -15.4, -13.6], "optB88-vdW": [-14.6, -12.6, -11.3], "spread": [3.4, 2.8, 2.3]}}}, "precursor_on_a_layer_with_one_molecule_missing": {"Ru(0001)": {"cell": "1.57 nm², with 160 atoms in the slab and its layer, 2×2 k-points and a cutoff of 510 eV", "not_searched": ["No attack on the inhibitor was searched, since none of the usual sorts suits it and this precursor."], "whole_molecule": {"held_by": "no bond or hydrogen bond, going by distances", "shortest_distances_Å": {"its Hf to an inhibitor's H": 3.13}, "height_of_its_Hf_above_the_undisturbed_layer's_highest_heavy_atom_Å": 3.4, "bader_charge_of_the_bound_molecule_e": 0.02, "binding_energy_eV": {"r²SCAN+rVV10": -0.7, "rev-vdW-DF2": -0.58, "optB88-vdW": -0.84, "spread": "0.26 eV (37%)"}, "vibrations": "estimated", "desorption": {"log10_rate_constant_per_second": {"r²SCAN+rVV10": [12.1, "at once", "at once"], "rev-vdW-DF2": ["at once", "at once", "at once"], "optB88-vdW": [10.4, 12.1, "at once"]}}}, "fastest_reaction_by_r²SCAN+rVV10_at_250_C": {"equation": "Hf(NMe₂)₄ → C₈H₂₃HfN₄* + H*, by C–H scission", "doubts": ["Some of these results are doubtful; see the notes after them."], "sort": "scission of one of its C–H bonds", "lengths_at_its_top_Å": {"C–H, parting": 1.67}, "barrier_eV": {"r²SCAN+rVV10": 0.93, "rev-vdW-DF2": 1.04, "optB88-vdW": 1.11, "spread": "0.18 eV (19%)"}, "top_eV": {"r²SCAN+rVV10": 0.23, "rev-vdW-DF2": 0.47, "optB88-vdW": 0.26, "spread": "0.24 eV (104%)"}, "reaction_energy_eV": {"r²SCAN+rVV10": -0.37, "rev-vdW-DF2": 0.0, "optB88-vdW": -0.16, "spread": "0.37 eV (100%)"}, "vibrations": "estimated", "log10_prefactor_per_second_at_250_C": 11.6, "notes_on_the_results": {"doubts": ["By r²SCAN+rVV10 at 250 °C its H could return within a second, so its rate holds only if that H is carried off."]}}, "log10_rate_of_the_fastest_reaction_per_site_per_second": {"r²SCAN+rVV10": [-5.0, -4.8, -4.6], "rev-vdW-DF2": [-7.9, -7.1, -6.5], "optB88-vdW": [-5.4, -5.1, -4.9], "spread": [2.9, 2.3, 1.9]}, "notes_on_the_results": {"doubts": ["The precursor binds less strongly here than on the full layer. That layer's pose was tried here too, less the missing molecule, and did worse than there."]}}}, "comparison": {"about": "These are calculated steps on ideal slabs, and no forecast of whether or where a film grows, even where the methods agree. A rule that we built on such steps called 22 of 50 published cases of selective deposition rightly (44%), where always saying “no selectivity” gets 25. What follows comes from the same states as the rates above. The precursor's uptake is how often an empty site gains it for at least a second. Where the bound molecule stays that long, every collision is assumed to count, less any that a calculated saddle before that state turns back. Otherwise it's the collisions times the chance of its likeliest reaction that leaves its central atom there. It has a range where a product can fall back or carry that atom off, or where the whole molecule, if it ignored its neighbours, would fill most sites but leaves within a second, as the further step that uses that state up takes a second or no time. Where r²SCAN+rVV10 has a by-product leave within that second, its calculated exit is the further step, and gives no range. By our own criterion the inhibitor stays where a lone molecule takes the layer's form within 100 s at 100 Pa, and then can't return to the gas within a second. A form that loses an H to a metal, or an acidic one to a bare metallic nitride's N or a metal's adsorbed O (whose hop to the metal is assumed), stays instead unless it's over 0.2 eV uphill in free energy, with that H adsorbed or gone as H₂ at 0.1 Pa, and always where we lack the H's energy. The layer is then taken to be complete, unless heat removes one of its molecules, or takes one over the top of a scission on a metal (other than a β hydrogen's), within a second, which may only thin it, and the precursor then has no rate. Nor has it where a form that wouldn't last crosses such a top, or loses one of two fragments other than H, sooner than it returns to the gas. Otherwise, where no form stays the surface is taken to be clean, though a few molecules may still break there, and where only another form does, whose layer wasn't calculated, the precursor has no rate. A layer is full by our own cut-off on what a further molecule gains, and a missing molecule's site is as it was before the inhibitor came. Further bonds, cross-links and reactions of a molecule's leftover ligands are left out, and only a few sorts of loss were searched. A form that has given off a by-product is assumed not to return, though on a hydroxylated oxide it might, by taking a neighbouring OH's proton.", "the_inhibitor's_fate": {"Ru(0001)": {"note": "These leave out its decomposition, which has no calculated rate.", "r²SCAN+rVV10": ["stays unless it decomposes", "stays unless it decomposes", "stays unless it decomposes"], "rev-vdW-DF2": ["stays unless it decomposes", "stays unless it decomposes", "stays unless it decomposes"], "optB88-vdW": ["stays unless it decomposes", "stays unless it decomposes", "stays unless it decomposes"]}, "HfO₂": {"r²SCAN+rVV10": ["reacts too slowly to stay", "reacts too slowly to stay", "reacts too slowly to stay"], "rev-vdW-DF2": ["reacts too slowly to stay", "reacts too slowly to stay", "reacts too slowly to stay"], "optB88-vdW": ["reacts too slowly to stay", "reacts too slowly to stay", "reacts too slowly to stay"], "HSE06-D3(BJ)": ["reacts too slowly to stay", "reacts too slowly to stay", "reacts too slowly to stay"], "ωB97M-V": ["reacts too slowly to stay", "reacts too slowly to stay", "reacts too slowly to stay"]}}, "log10_of_the_precursor's_uptake_on_Ru(0001)_over_that_on_HfO₂": {"without the inhibitor": {"r²SCAN+rVV10": [0.0, 0.0, 0.0], "rev-vdW-DF2": [0.0, 0.0, 0.2], "optB88-vdW": [0.0, 0.0, 0.0], "spread": [0.0, 0.0, 0.2]}}, "at_250_C": {"the inhibitor": "By r²SCAN+rVV10, on Ru(0001) the inhibitor stays unless it decomposes, and on HfO₂ it reacts too slowly to stay. On Ru(0001) one more molecule would still lower the free energy, by about 0.1 eV, so a real layer may be denser, and may block better. On Ru(0001) no rate is given for the layer's loss by heat.", "without the inhibitor": "By r²SCAN+rVV10, on Ru(0001) the precursor binds by 4.0 eV and stays, and is assumed to be taken up at every collision, which is an upper limit, as any barrier on its way in is left out. On HfO₂ the precursor is taken up by reacting (O–H* + Hf(NMe₂)₄ → O–Hf(NMe₂)₃* + HNMe₂), at about 10^4 s⁻¹. Its calculated uptake is within tenfold on the two by all 3 methods. It's over 1 s⁻¹ on both by all 3 methods."}}, "run_times": {"about": "Measured hours of all the calculations that this pair draws on, most of which other records share. A card is a GPU.", "programs": ["dft", "dft", "PET-MAD-S 1.6.0", "simple-dftd3 1.7"], "r²SCAN+rVV10": {"core_hours": 1226.57}, "rev-vdW-DF2": {"core_hours": 131.17}, "optB88-vdW": {"core_hours": 132.22}, "HSE06-D3(BJ)": {"core_hours": 7.58, "card_hours": 0.09}, "ωB97M-V": {"core_hours": 21.6, "card_hours": 0.2}, "searches, and other runs": {"core_hours": 424.79, "card_hours": 0.23}}}